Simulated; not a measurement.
{"formula": "CaCuAuGa2", "space_group": "I-4m2", "property": "optical response and colour of a metal", "method": {"name": "r²SCAN", "program": "dft", "known_error": "In our tests on 21 metals, its reflectance near 633 nm missed the measured one by 4 percentage points in the median, but by 19 to 28 in copper, TiN and AuAl₂, and in an earlier test by 38 in VN."}, "notes": ["The spectrum is that of independent particles, without local fields or spin–orbit coupling. The free electrons' damping isn't calculated, but taken as 0.1 eV. The transitions between bands are smeared by 0.1 eV, and their lifetimes, which would smooth peaks and dips, are left out.", "A reflectance is a flat surface's at normal incidence, and the colour is that of its mirror reflection in daylight. They and ε are means over polarisations. The film is free-standing and has that mean ε, and the sunlight is AM1.5G. The sphere is far smaller than the wavelength, and a value for a range is a mean over photon energy. The dip is the lowest clear local minimum from 390 to 750 nm, and its place is only rough.", "r²SCAN puts the filled d bands of Cu and Au too high, so any transitions from them begin too low, in a true metal by some tenths of an eV.", "The lowest plasmon is taken as the first energy at which ε₁ rises through zero with an ε₂ under 2, or under 5 if that zero is sharp. The strongest peak of energy loss can lie far higher. Over 8 eV ε₁ often grazes zero, so the plasmon can be many eV wide, and another zero could have counted. Its energy hasn't been tested against measurement."], "values": {"unscreened_plasma_energy_of_free_electrons_eV": 6.52, "least_unscreened_plasma_energy_over_polarisations_eV": 6.43, "polarisation_of_plasmon_and_onset": "none, as they are those of the mean ε", "lowest_plasmon_eV": 12.61, "interband_onset_eV": null, "reflectance_percent": {"450 nm": 54, "550 nm": 70, "633 nm": 72, "650 nm": 71}, "permittivity_at_633_nm": {"ε1": -14, "ε2": 13}, "dip_in_reflectance": {"wavelength_nm": 720, "reflectance_percent": 67}, "interband_ε2": {"0.5 eV": 52, "0.75 eV": 27, "1 eV": 27, "1.25 eV": 16, "1.5 eV": 12, "2 eV": 11, "3 eV": 5.5, "5 eV": 7.2}, "plasmonic_quality_−ε1/ε2_at_633_nm": 1.1, "colour_CIELAB": {"L*": 87, "a*": -3, "b*": 13, "C*": 13}, "sunlight_absorbed_by_an_opaque_piece_percent": 28, "daylight_through_a_10_nm_film_percent": 38, "width_of_hyperbolic_range_eV": 0.0, "absorption_of_a_small_sphere_in_water_um2_per_um3": {"400 to 700 nm": 32, "700 to 1350 nm": 4.4}, "mean_interband_ε2_from_800_to_2500_nm": 25}, "structure": {"cell": {"a": 4.284, "c": 10.34}, "sites": [["Ca", "2a", 0, 0, 0], ["Cu", "2c", 0, 0.5, 0.25], ["Au", "2d", 0, 0.5, 0.75], ["Ga", "4e", 0, 0, 0.3786]], "relaxed_in": "r²SCAN", "starting_structure": "a calculated one from the Alexandria database"}, "ground_state": {"method": "r²SCAN", "program": "dft", "energy_above_hull_meV_per_atom": 77, "magnetic_order": "none"}, "notes_on_the_results": {"notes": ["The free electrons' plasma energy is 6.52 eV (6.4 across c and 6.7 along c). The mean ε₁ first rises through zero at 4.48 eV, but with an ε₂ of 6.7 that is too damped to count as a plasmon. The lowest zero that is sharp, or has little loss, is the plasmon at 12.61 eV.", "Up to 8 eV, the mean ε₂ of the transitions between bands has a local peak of 7.7 at 4.8 eV. It is already over 1 at 0.3 eV, the lowest energy that is looked at, so no onset is given. A clear window, in which it stays under 1 just above the plasmon, is looked for only where the plasmon lies under 5 eV.", "At 633 nm, depending on the polarisation, it reflects 69% across c and 78% along c, a contrast of 9 points.", "Between 0.5 and 5 eV, a small sphere of it in water absorbs with its most prominent peak at 2.89 eV, where its cross-section for each volume is 64 μm² per μm³ and ε is −3.3 + 2.9i for the polarisation that absorbs most. The sphere's plasmon needs ε₁ near −3.5 and a small ε₂.", "From 3.19 eV to 4.29 eV, ε₁ is negative for one polarisation and positive for another, and that is the widest of several such stretches. But to count as hyperbolic it has to be larger in size than ε₂ in both, and no such range is 0.05 eV wide. Within that stretch it comes nearest at 3.48 eV, where ε is −1.1 + 7.0i across c and 0.90 + 5.7i along c."]}, "run_times": {"this_property": ["r²SCAN single point with independent-particle optics (5 atoms, 600 k-points, 73 bands, k·p interpolation between the k-points): 40 s on 4 vCPUs (AMD EPYC)."]}}